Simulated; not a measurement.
{"formula": "Hf3VFe4", "space_group": "P4/mmm", "property": "electric field gradients and quadrupole couplings", "method": {"name": "r²SCAN", "program": "dft", "known_error": "In our tests on 74 crystals, none a known magnet or with a U, 83 quadrupole couplings lay typically 10% from the measured ones, but small ones can be far off, and in four salts with nearly degenerate d orbitals Fe's Mössbauer splittings were mostly 1.6 to 3 times too large."}, "notes": ["The gradients are for atoms at rest. Vzz is the tensor's principal value of largest size. A coupling is the size of eQVzz/h, for the isotope's tabulated quadrupole moment Q (Stone, IAEA, INDC(NDS)-0833, 2021). A site's number counts its element's sites in the structure's order.", "Spin–orbit coupling is left out, which can move the gradients at and beside Hf. In our tests it moved some heavy elements' by next to nothing, and Bi's in Bi₂Se₃ by over half.", "The gradients are those of the magnetic state, whose order, uneven filling of the orbitals or slight distortion can give a site a gradient or an asymmetry that the structure's symmetry forbids. Where it makes a site's atoms differ, the largest is given. An NQR line leaves out the hyperfine field of that order, which would split it.", "The remaining notes are on the crystal's structure and ground state.", "r²SCAN puts the magnetic metals Cr, Fe and Co too low in energy beside many of their compounds, so one that has been made can seem unstable, most of all where that element is among its competing phases.", "r²SCAN can give a metal moments that are too large, or that the real one lacks, and can choose the wrong order."], "values": {"sites": {"Hf1": {"Vzz_1e21_V_per_m2": -4.28, "asymmetry": 0.0, "isotope": "177Hf", "quadrupole_coupling_size_MHz": 349, "highest_NQR_line_MHz": 74.8}, "Hf2": {"Vzz_1e21_V_per_m2": -1.83, "asymmetry": 0.0, "isotope": "177Hf", "quadrupole_coupling_size_MHz": 149, "highest_NQR_line_MHz": 32.0}, "V": {"Vzz_1e21_V_per_m2": -0.46, "asymmetry": 0.0, "Vzz_axis": "along c", "isotope": "51V", "quadrupole_coupling_size_MHz": 0.577, "highest_NQR_line_MHz": 0.124}, "Fe1": {"Vzz_1e21_V_per_m2": 0.63, "asymmetry": 0.0}, "Fe2": {"Vzz_1e21_V_per_m2": -0.41, "asymmetry": 0.0}}}, "structure": {"cell": {"a": 3.096, "c": 12.54}, "sites": [["Hf", "1a", 0, 0, 0], ["Hf", "2g", 0, 0, 0.2521], ["V", "1b", 0, 0, 0.5], ["Fe", "2h", 0.5, 0.5, 0.1276], ["Fe", "2h", 0.5, 0.5, 0.39]], "relaxed_in": "r²SCAN", "starting_structure": "a guess, made by putting other elements into a known structure and scaling its cell"}, "ground_state": {"method": "r²SCAN", "program": "dft", "energy_above_hull_meV_per_atom": 121, "magnetic_order": "ferrimagnetic"}, "notes_on_the_results": {"notes": ["By Löwdin's projections, V's d orbitals hold 3.88 electrons, and dxy + dx²−y² − (dxz + dyz)/2 − dz² is −0.04, with z along the axis of Vzz. These counts move charge from anions to cations, so they compare only between sites with like neighbours, and to about 0.03 electron. A positive imbalance makes Vzz more positive, but uneven p orbitals, which aren't counted, often outweigh it.", "At Hf1, Hf2, Fe1 and Fe2, a coarser mesh of k-points may change the gradient by up to a quarter, or by 0.04 × 10²¹ V/m² where it is small."]}, "run_times": {"this_property": ["r²SCAN single point with electric field gradients, 2 runs (8 atoms, spin-polarised): 66 s (1,536 k-points) and 1.7 min (3,380 k-points) on 16 vCPUs (AMD EPYC).", "r²SCAN single point (8 atoms, 726 k-points, spin-polarised): 80 s on 4 vCPUs (AMD EPYC).", "Together these used 50 vCPU-minutes."]}}